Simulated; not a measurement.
{"formula": "La2Mo2O7", "space_group": "I4_1/a", "property": "pair of antisites", "of": {"defect": "La and Mo on each other's sites", "charge": 0}, "method": {"name": "r²SCAN+U (U = 2.7 eV on Mo) supercell, relaxed in a fixed cell", "program": "dft", "known_error": "It wasn't checked against measurement; in our tests larger cells changed it by up to 0.52 eV, and may change it by more where the two atoms aren't neighbours or leave their sites."}, "notes": ["Only the neutral defect was calculated, though in a crystal with a gap a charged one may cost less.", "The remaining notes are on the crystal's structure and ground state.", "The gap in r²SCAN+U may be too narrow, but a U on Mo or W can also open a gap in a crystal that is really a metal.", "r²SCAN+U can choose the wrong magnetic order, or give one to a crystal that really has none.", "With a U, an order of the d orbitals can distort a crystal far more than it really does."], "values": {"energy_to_exchange_two_nearby_atoms_eV": null}, "structure": {"origin_choice": 2, "cell": {"a": 7.515, "c": 10.624}, "sites": [["La", "8c", 0, 0, 0], ["Mo", "8d", 0, 0, 0.5], ["O", "4a", 0, 0.25, 0.125], ["O", "8e", 0, 0.25, 0.4219], ["O", "16f", 0.204, 0.0441, 0.6319]], "relaxed_in": "r²SCAN+U (U = 2.7 eV on Mo)", "starting_structure": "a calculated one from the Alexandria database"}, "ground_state": {"method": "r²SCAN+U", "program": "dft", "energy_above_hull_meV_per_atom": 0, "magnetic_order": "ferromagnetic"}, "notes_on_the_results": {"notes": ["Its energy isn't settled. It changes the moments of atoms over 5.3 Å away by up to 0.5 μB, so the supercell has left the crystal's magnetic state. In a supercell of 88 atoms that repeats every 10.6 Å, the calculation gave 2.37 eV for the exchange of La–Mo (3.76 Å). A lone swap's energy in this crystal may be very different, so nothing here counts as a value. A learned potential (PET-OMat) gave DFT its first guess.", "The remaining notes are on the crystal's structure and ground state.", "The crystal's relaxation began in space group Fd-3m with 22 atoms in the primitive cell, and didn't keep that symmetry.", "The gap depends on the magnetic order: on the k-points of the final runs in r²SCAN+U, an order with opposed spins at +16.7 meV per Mo has a gap about 0.3 eV wider than the given order's."]}, "run_times": {"this_property": ["The learned potential PET-OMat, relaxations of a supercell with an antisite pair (88 atoms, 1 defect position): 98 s on 16 vCPUs (AMD EPYC).", "r²SCAN+U relaxation in a fixed cell, 2 runs (88 atoms, 16 k-points, spin-polarised): 9.2 min (6 steps) and 17 min (8 steps) on 16 vCPUs (Intel Xeon).", "r²SCAN+U single point, 3 runs (spin-polarised): from 14 s (22 atoms, 128 k-points) to 6.1 min (88 atoms, 32 k-points) on 16 vCPUs (Intel Xeon), summing to 10 min.", "r²SCAN+U single point (22 atoms, 4×4×4 k-mesh, spin-polarised): 43 s on 4 vCPUs (Intel Xeon).", "Together these used 10 vCPU-hours.", "Its runs, timed or not, include those on the perfect crystal."]}}